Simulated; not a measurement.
{"film": "amorphous In–Ga–Zn oxide (In:Ga:Zn = 1:1:2)", "defect": "one added H", "series": "Added H atoms in amorphous In–Ga–Zn oxide (In:Ga:Zn = 1:1:2), from site to site", "method": "Plane-wave PAW DFT in our DFT code, at the one k-point (¼, ¼, ¼) and at the film's own fixed lattice. r²SCAN found the structures, with the middle of a smooth cutoff at 330 eV in the searches and then at 540 eV. HSE06, DD-PBE0 and HISS are single points at those structures, at 510 eV. DD-PBE0 has 1/ε∞ = 0.28 of exact exchange, by the film's calculated ε∞, and HISS is a double range-separated hybrid. An even number of electrons was relaxed without spin, and then tested for a lower magnetic state in r²SCAN, but in the hybrids only at saddles with a narrow gap. \"HSE06, relaxed\" is no single point, but has each structure converged again in HSE06. At each charge DFT relaxed starting structures about the site, and for a full shell that stayed there a learned potential proposed more. The lowest form at the site was taken, which needn't be the lowest in the cell. Where hops were searched, it then settled, step by step, into any lower minimum that it reaches with its electrons kept, either over less than 0.2 eV or, if that minimum is no hop away, by a way no higher than its lowest hop. Values are for the settled form unless they say otherwise. H was searched throughout one sphere, of radius 3.5 Å about an O, so its forms lie at different places. At +1 it's a hydroxyl. At −1 it was searched as H⁻ on metal, and separately as a hydroxyl beside two electrons that metals trap within 4.2 Å of the H, and a level takes the lower of those in each method unless it says otherwise. That second search mostly began by drawing two metals together as the O between them made way. It had no learned potential, hops or settling, so how fast its form arises is unknown, and charge 0 wasn't started from it. A hop moves an O or H by over 1.5 Å to another site, or changes what an H is bonded to. It keeps any trapped electrons at every minimum and saddle on its way, and in r²SCAN has a barrier back of at least 0.15 eV. Its barrier is r²SCAN's highest saddle over the start, with no zero-point energy or correction for images. Where it has several, those within 0.1 eV of that one were tested too, and some lower ones, as where its prefactor is large. Its rate adds the waiting time over any of them that lengthens the wait by a quarter or more in some method. An untested one may still be the slowest. A rate is along that one way, and counts no time in any minimum but the start. A hop's end may fall further. A single hop may be undone, so these aren't the activation energies of diffusion. Climbing-image nudged elastic bands (NEBs) ran towards the likeliest neighbouring minima. A saddle was sought at each hump, and any that converged was relaxed down both sides, until saddles, or NEBs with no hump, joined the two ends, or a few rounds had run. The lowest hops found are given, with each sort of end in turn. Rates are from harmonic transition-state theory with quantum modes and no thermal expansion, times Skodje and Truhlar's tunnelling factor for a parabolic barrier. A prefactor is one saddle's rate divided by exp(−barrier/kT), so it includes the zero-point energy, which the barrier leaves out. Every method's rate has r²SCAN's prefactor, in which any other mode within 15 cm⁻¹ of zero counts as 15. The modes are the whole cell's, at the lower cutoff. Structures and charges are r²SCAN's. In, Ga and Zn count as bonded to O within 2.65, 2.35 and 2.5 Å, and to H within 2.45, 2.2 and 2.25. A bond to O is broken or made if it passes that by 0.15 Å on both sides. Coordinates are in Å from the O, the vacant site, the H or the middle of two H.", "film's_making": "The film is modelled by 8 cubic, periodic and stoichiometric cells of 162 atoms, with no surface and no hydrogen of their own. A learned potential cooled each from a melt, at 30 K/ps from 1,900 to 700 K, at no pressure. Most compositions were cooled more slowly, but those like this one then tend to crystallise. r²SCAN relaxed the cells to zero pressure, though a cube keeps a shear stress of about 1 GPa, and aged them: it put a vacancy (neutral, and +2) or a proton at each O, or a hydride beside each metal atom, relaxed, undid that and relaxed again, and kept any form that was over 0.04 eV lower with no O–O or metal–metal bond. A wider search can still find lower ones. A sputtered or ALD film isn't made so, and its structure may differ.", "known_errors": "At 34 sites r²SCAN's search was repeated with twice the effort and another seed. Of their 50 lowest barriers, 37 stayed within 0.05 eV. The rest moved by a median of 24%, and three several-fold, mostly as the defect began in another form. At the full cutoff and with opposite finite differences, 12 hops' r²SCAN prefactors moved by 0.08 of a decade (root mean square; 20%), but the harmonic approximation itself wasn't tested. Converged again in cells eight times as large, in r²SCAN at the lower cutoff, 61 barriers moved by 0.10 eV (root mean square; 12% of their mean), and most where the defect rearranges the film widely. Nine more had saddles whose filled level lay over r²SCAN's conduction edge or within 0.3 eV of it, and at least four of those ionised. Even with their electrons kept at the defect, the nine fell by 25% on average (17% in HSE06 at those structures), and two by over 75%. At the same structures, 31 r²SCAN barriers differed in VASP by 0.05 eV (root mean square; 6%). Against the RPA at the same structures, 36 barriers of defects with H were on average 12% lower in r²SCAN, and 7 to 8% in HSE06 and DD-PBE0, while HISS's scattered by 12%. For 24 of bare vacancies, the root mean square difference was 5% in HSE06 and DD-PBE0, 10% in r²SCAN and 14% in HISS. ", "lab_check": "We found no measurement of single hops in a film, or of H⁻'s, so only H⁺'s long-range diffusion was tested. For H⁺ in crystalline In₂O₃, HSE06's diffusivity at 450 °C was 6 times the measured one, within our bar of 30 times, but its activation energy was 44% (0.21 eV) too high, which misses our bar of 25%. In amorphous InGaZnO₄, HSE06's diffusivity (a geometric mean of eight cells) was off from four measured ones by a factor of 12 (from the logarithms' root mean square), within the bar of 30, being about 12 times too low at 100 °C and 19 times too high at 400. Its activation energy was 54% (0.44 eV) over the slope through those four, which misses the bar of 25%, and the other methods' were 46 to 68% over. The search was widened after the first comparison, in which HSE06 had a factor of 14 and 61%. The four are from one study, by way of a later paper's figure, of films rich in H whose ratio we took to be 1:1:1, and don't lie on one line: deuterium's slope up to 200 °C is 0.89 eV, and H's from 300 °C is 1.29. In crystalline ZnO, where we set no bar as measured slopes disagree, HSE06's diffusivity at 300 °C was about 85 times two measured ones, which traps may lower. Models of films' anneals and transistors' drift that were built on like calculations have missed their tests against measurements.", "cell": {"atoms": "In18 Ga18 Zn36 O90", "side_Å": 12.61, "film's_density_g/cm³": 5.67}, "site": "cell 3, site 109, an O that was chosen at random, apart from its cell's others", "charges": [{"charge": "+1", "start": {"hydrogen_is": "a hydroxyl", "hydrogen": [{"nearest_O_Å": 0.988, "next_O_Å": 1.95, "between_those_O_Å": 2.9, "nearest_O's_metals": "Zn at 2.03 Å (4 O), Zn at 2.07 Å (4 O), In at 2.27 Å (6 O)", "Bader_charge_e": 0.6}]}, "search": "14 relaxations at neighbouring places, 30 NEBs and 32 saddles", "hops": [{"hop": "the proton moves to another O", "saddles_on_the_way": 1, "H_moves_Å": [1.48], "film's_change": {"furthest_move": "Zn by 0.47 Å", "bonds_broken": "1 Zn–O"}, "saddle": {"its_unstable_mode_moves_most": "H", "hydrogen": [{"nearest_O_Å": 1.228, "next_O_Å": 1.27, "between_those_O_Å": 2.48, "nearest_O's_metals": "Ga at 1.89 Å (4 O), Zn at 1.95 Å (4 O), Zn at 2.29 Å (4 O)", "Bader_charge_e": 0.61}], "atoms_within_3.5_Å_of_the_moving_H_xyz": "H 0.00 0.00 0.00; O -0.15 -0.44 -1.13; O 0.38 0.40 1.14; Zn 0.60 -1.56 1.54; Zn 0.73 1.10 -1.93; O -1.03 -2.33 0.78; Zn -1.12 1.17 2.17; Zn 1.51 -2.02 -1.18; Ga -1.81 -0.87 -1.94; O 2.26 1.57 -0.87; In 2.11 1.80 1.17; O 2.27 -2.15 0.61; O -3.12 -0.58 -0.68; O -2.55 -0.10 2.07; O -0.48 2.67 -2.02; O -2.16 2.52 0.92; Zn -3.23 1.25 -0.08", "imaginary_wavenumber_cm⁻¹": 1074}, "end": {"hydrogen_is": "a hydroxyl", "hydrogen": [{"nearest_O_Å": 0.988, "next_O_Å": 1.77, "between_those_O_Å": 2.63, "nearest_O's_metals": "Ga at 1.88 Å (4 O), Zn at 1.95 Å (4 O)", "Bader_charge_e": 0.62}]}, "end_over_the_start_eV": {"r²SCAN": -0.12, "HSE06": -0.12, "DD-PBE0": -0.11, "HISS": -0.09, "HSE06, relaxed": -0.12}, "barrier_eV": {"r²SCAN": 0.29, "HSE06": 0.31, "DD-PBE0": 0.33, "HISS": 0.38, "HSE06, relaxed": 0.32}, "barrier's_range_across_methods": {"eV": 0.09, "percent_of_their_mean": 28}, "repeats": [{"method": "r²SCAN in VASP 6.6.1, with its usual PAW potentials (In_d, Ga_d, Zn, O and H), at 600 eV and at the same k-point and structures. Where a filled level lies within 0.5 eV of the conduction edge, the lower of a singlet and a triplet is taken. A charged cell's PBEsol start warns of BRMIX, as it begins from neutral atoms.", "barrier_eV": 0.26}], "zero-point_change_eV": -0.13, "rates": {"100 °C": {"prefactor_THz": 820.0, "log10_of_the_rate_per_second": {"r²SCAN": 11.0, "HSE06": 10.7, "DD-PBE0": 10.4, "HISS": 9.8, "HSE06, relaxed": 10.6}, "range_in_decades": 1.2, "H's_rate_over_D's": 5.4}, "250 °C": {"prefactor_THz": 200.0, "log10_of_the_rate_per_second": {"r²SCAN": 11.5, "HSE06": 11.3, "DD-PBE0": 11.1, "HISS": 10.7, "HSE06, relaxed": 11.2}, "range_in_decades": 0.9, "H's_rate_over_D's": 3.2}, "400 °C": {"prefactor_THz": 100.0, "log10_of_the_rate_per_second": {"r²SCAN": 11.9, "HSE06": 11.7, "DD-PBE0": 11.5, "HISS": 11.2, "HSE06, relaxed": 11.6}, "range_in_decades": 0.7, "H's_rate_over_D's": 2.5}}}, {"hop": "the proton moves to another O", "saddles_on_the_way": 1, "H_moves_Å": [1.72], "film's_change": {"furthest_move": "O by 0.56 Å", "move_over_0.5_Å": "1 O"}, "saddle": {"its_unstable_mode_moves_most": "H", "hydrogen": [{"nearest_O_Å": 1.209, "next_O_Å": 1.27, "between_those_O_Å": 2.4, "nearest_O's_metals": "Zn at 1.98 Å (4 O), In at 2.14 Å (6 O), In at 2.19 Å (5 O)", "Bader_charge_e": 0.6}], "atoms_within_3.5_Å_of_the_moving_H_xyz": "H 0.00 0.00 0.00; O 0.75 0.52 -0.79; O -0.53 -0.08 1.15; In 1.07 1.43 1.12; Zn -0.62 0.48 -2.21; Zn -0.55 -2.05 1.21; O -1.27 -1.26 -1.82; O 1.10 -2.69 0.28; Zn 0.30 -2.52 -1.51; Zn -2.21 0.62 1.91; O 2.92 0.16 1.07; In 2.63 -0.07 -1.74; O -0.57 3.06 1.22; Zn 2.81 -1.79 0.77; O 1.55 -1.64 -2.65", "imaginary_wavenumber_cm⁻¹": 1129}, "end": {"hydrogen_is": "a hydroxyl", "hydrogen": [{"nearest_O_Å": 0.974, "next_O_Å": 2.32, "between_those_O_Å": 2.84, "nearest_O's_metals": "Zn at 2.06 Å (4 O), In at 2.19 Å (6 O), In at 2.20 Å (5 O)", "Bader_charge_e": 0.57}]}, "end_over_the_start_eV": {"r²SCAN": 0.34, "HSE06": 0.39, "DD-PBE0": 0.4, "HISS": 0.46, "HSE06, relaxed": 0.4}, "barrier_eV": {"r²SCAN": 0.71, "HSE06": 0.76, "DD-PBE0": 0.78, "HISS": 0.86, "HSE06, relaxed": 0.76}, "barrier's_range_across_methods": {"eV": 0.14, "percent_of_their_mean": 18}, "zero-point_change_eV": -0.12, "rates": {"100 °C": {"prefactor_THz": 220.0, "log10_of_the_rate_per_second": {"r²SCAN": 4.7, "HSE06": 4.1, "DD-PBE0": 3.8, "HISS": 2.8, "HSE06, relaxed": 4.1}, "range_in_decades": 1.9, "H's_rate_over_D's": 5.7}, "250 °C": {"prefactor_THz": 52.0, "log10_of_the_rate_per_second": {"r²SCAN": 6.8, "HSE06": 6.4, "DD-PBE0": 6.2, "HISS": 5.5, "HSE06, relaxed": 6.4}, "range_in_decades": 1.4, "H's_rate_over_D's": 3.2}, "400 °C": {"prefactor_THz": 26.0, "log10_of_the_rate_per_second": {"r²SCAN": 8.1, "HSE06": 7.7, "DD-PBE0": 7.6, "HISS": 7.0, "HSE06, relaxed": 7.7}, "range_in_decades": 1.1, "H's_rate_over_D's": 2.4}}}, {"hop": "the proton moves to another O", "saddles_on_the_way": 2, "at_the_highest": "H turns on its O", "H_moves_Å": [3.67], "film's_change": {"furthest_move": "O by 0.75 Å", "move_over_0.5_Å": "1 O"}, "saddle": {"its_unstable_mode_moves_most": "H", "hydrogen": [{"nearest_O_Å": 0.961, "next_O_Å": 2.93, "between_those_O_Å": 3.79, "nearest_O's_metals": "Zn at 1.96 Å (4 O), In at 2.15 Å (6 O)", "Bader_charge_e": 0.53}], "atoms_within_3.5_Å_of_the_moving_H_xyz": "H 0.00 0.00 0.00; O 0.04 0.90 0.33; Zn 0.11 -2.19 -0.37; Zn -1.79 1.48 0.74; In 1.74 1.99 -0.42; O -1.60 -2.23 -1.03; O 0.40 -2.55 1.48; O -3.00 0.05 0.35; O 1.81 -2.17 -1.18; O 1.69 1.40 -2.38; O -0.56 -0.62 -3.20; Zn 0.62 1.94 2.63; O 2.41 -0.77 2.32", "imaginary_wavenumber_cm⁻¹": 400}, "end": {"hydrogen_is": "a hydroxyl", "hydrogen": [{"nearest_O_Å": 0.98, "next_O_Å": 2.1, "between_those_O_Å": 3.04, "nearest_O's_metals": "Ga at 2.02 Å (5 O), Zn at 2.07 Å (4 O), In at 2.27 Å (6 O)", "Bader_charge_e": 0.6}]}, "end_over_the_start_eV": {"r²SCAN": -0.07, "HSE06": -0.06, "DD-PBE0": -0.06, "HISS": -0.05, "HSE06, relaxed": -0.06}, "barrier_eV": {"r²SCAN": 0.8, "HSE06": 0.87, "DD-PBE0": 0.87, "HISS": 0.91, "HSE06, relaxed": 0.88}, "barrier's_range_across_methods": {"eV": 0.1, "percent_of_their_mean": 12}, "zero-point_change_eV": -0.05, "rates": {"100 °C": {"prefactor_THz": 54.0, "log10_of_the_rate_per_second": {"r²SCAN": 2.9, "HSE06": 2.0, "DD-PBE0": 1.9, "HISS": 1.5, "HSE06, relaxed": 1.9}, "range_in_decades": 1.4, "H's_rate_over_D's": 1.6}, "250 °C": {"prefactor_THz": 47.0, "log10_of_the_rate_per_second": {"r²SCAN": 5.9, "HSE06": 5.3, "DD-PBE0": 5.3, "HISS": 4.9, "HSE06, relaxed": 5.2}, "range_in_decades": 1.0, "H's_rate_over_D's": 1.4}, "400 °C": {"prefactor_THz": 46.0, "log10_of_the_rate_per_second": {"r²SCAN": 7.6, "HSE06": 7.2, "DD-PBE0": 7.1, "HISS": 6.9, "HSE06, relaxed": 7.1}, "range_in_decades": 0.8, "H's_rate_over_D's": 1.4}}}]}, {"charge": "−1", "start": {"hydrogen_is": "H on metal", "hydrogen": [{"nearest_O_Å": 2.233, "its_metals": "Ga at 1.56 Å (3 O), Zn at 1.93 Å (4 O)", "Bader_charge_e": -0.42}]}, "search": "22 relaxations at neighbouring places, 12 NEBs and 20 saddles", "ionising": "It can give electrons to the conduction band, as it becomes a hydroxyl. In r²SCAN the lowest such way found has its top 0.94 eV over the start. That is only an upper bound, and has no rate, since the band lies well over its true edge at this k-point.", "hops": [{"hop": "H moves among the metals", "saddles_on_the_way": 1, "H_moves_Å": [2.92], "film's_change": {"furthest_move": "Ga by 1.17 Å", "move_over_0.5_Å": "1 Ga, 3 Zn and 2 O", "bonds_broken": "1 Ga–O and 3 Zn–O", "bonds_made": "1 In–O, 2 Ga–O and 2 Zn–O"}, "saddle": {"its_unstable_mode_moves_most": "H", "hydrogen": [{"nearest_O_Å": 2.303, "its_metals": "Ga at 1.67 Å (4 O), Zn at 2.09 Å (4 O), Zn at 2.23 Å (4 O)", "Bader_charge_e": -0.46}], "atoms_within_3.5_Å_of_the_moving_H_xyz": "H 0.00 0.00 0.00; Ga 0.73 1.42 -0.46; Zn -1.06 -1.69 0.63; Zn -0.76 -0.47 -2.04; O 0.39 -1.22 1.91; O -0.83 1.50 -1.58; O 1.71 1.45 1.16; O -2.28 -0.86 -0.70; Zn -2.28 1.13 -0.21; O 0.74 -1.64 -2.00; O 2.28 0.82 -1.45; O -2.15 1.14 1.67; In 0.64 0.67 2.87; Ga 2.25 -0.72 -2.52", "imaginary_wavenumber_cm⁻¹": 48}, "end": {"hydrogen_is": "H on metal", "hydrogen": [{"nearest_O_Å": 2.319, "its_metals": "Ga at 1.63 Å (4 O), Zn at 1.94 Å (4 O)", "Bader_charge_e": -0.45}]}, "end_over_the_start_eV": {"r²SCAN": -0.05, "HSE06": 0.04, "DD-PBE0": 0.05, "HISS": 0.11, "HSE06, relaxed": 0.05}, "barrier_eV": {"r²SCAN": 0.38, "HSE06": 0.46, "DD-PBE0": 0.48, "HISS": 0.58, "HSE06, relaxed": 0.46}, "barrier's_range_across_methods": {"eV": 0.2, "percent_of_their_mean": 43}, "repeats": [{"method": "r²SCAN in VASP 6.6.1, with its usual PAW potentials (In_d, Ga_d, Zn, O and H), at 600 eV and at the same k-point and structures. Where a filled level lies within 0.5 eV of the conduction edge, the lower of a singlet and a triplet is taken. A charged cell's PBEsol start warns of BRMIX, as it begins from neutral atoms.", "barrier_eV": 0.34}], "zero-point_change_eV": -0.07, "rates": {"100 °C": {"prefactor_THz": 73.0, "log10_of_the_rate_per_second": {"r²SCAN": 8.7, "HSE06": 7.7, "DD-PBE0": 7.4, "HISS": 6.0, "HSE06, relaxed": 7.6}, "range_in_decades": 2.7, "H's_rate_over_D's": 1.2}, "250 °C": {"prefactor_THz": 51.0, "log10_of_the_rate_per_second": {"r²SCAN": 10.0, "HSE06": 9.3, "DD-PBE0": 9.1, "HISS": 8.1, "HSE06, relaxed": 9.3}, "range_in_decades": 2.0, "H's_rate_over_D's": 1.2}, "400 °C": {"prefactor_THz": 43.0, "log10_of_the_rate_per_second": {"r²SCAN": 10.8, "HSE06": 10.2, "DD-PBE0": 10.0, "HISS": 9.3, "HSE06, relaxed": 10.2}, "range_in_decades": 1.5, "H's_rate_over_D's": 1.1}}}], "notes": ["1 of the lowest hops didn't hold at the full cutoff."]}], "note_on_the_runs": "A run of rough relaxations has up to four, with the time of all and the steps of the longest.", "run_times": ["rough r²SCAN relaxations of a search, in our DFT code, 10 runs (163 atoms): 91 to 444 s each on 8 vCPUs (AMD EPYC, Intel Xeon).", "rough r²SCAN bands, with their saddles and descents, in our DFT code, 42 runs (163 atoms): 304 to 1,746 s each on 8 vCPUs (AMD EPYC, Intel Xeon).", "r²SCAN saddle search and single point, in our DFT code, 5 runs (163 atoms): 217 to 260 s each on 8 vCPUs (AMD EPYC).", "single points in HSE06, DD-PBE0, HISS, with the search for lower states, in our DFT code, 9 runs (163 atoms): 37 to 57 s each on one H200.", "HSE06 saddle search and single point, in our DFT code, 4 runs (163 atoms): 28 to 37 s each on one H200.", "r²SCAN relaxation and single point, in our DFT code, 5 runs (163 atoms): 191 to 253 s each on 8 vCPUs (AMD EPYC).", "HSE06 relaxation and single point, in our DFT code, 5 runs (163 atoms): 24 to 34 s each on one H200.", "the whole cell's rough r²SCAN force constants, by finite differences, in our DFT code (163 atoms): 161 s on one H100.", "the whole cell's rough r²SCAN force constants, by finite differences, in our DFT code, 6 runs (163 atoms): 151 to 196 s each on one H200."]}